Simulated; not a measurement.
{"formula": "Cr3Ga", "space_group": "Pm-3n", "property": "relaxed structure and ground state", "method": {"name": "PBEsol", "program": "VASP 6.6.1", "in_general": "The crystal is relaxed with density functional theory in VASP, a plane-wave PAW code, using PBEsol, a GGA functional, with spin. DFT starts from a learned potential's guess (PET-MAD or PET-OMat) where that lies near the starting structure, and from the starting structure too where the guess goes far. A few collinear magnetic orders are tried wherever a moment survives, and the relaxation keeps the starting symmetry unless such an order lowers it. All this is at 0 K, for perfectly ordered crystals, without zero-point energy, spin–orbit coupling, a Hubbard U or long-range dispersion forces. VASP gives the energies, forces and stresses, and our own optimiser moves the atoms and the cell, with the stress corrected for the finite cutoff."}, "structure": {"cell": {"a": 4.536}, "sites": [["Cr", "6c", 0.25, 0, 0.5], ["Ga", "2a", 0, 0, 0]], "relaxed_in": "PBEsol", "starting_structure": "a measured one from the Crystallography Open Database", "before_relaxation": {"space_group": "Pm-3n", "cell": {"a": 4.652}, "sites": [["Cr", "6c", 0.25, 0, 0.5], ["Ga", "2a", 0, 0, 0]]}}, "values": {"volume_Å3_per_atom": 11.66, "density_g_per_cm3": 8.03, "formation_energy_eV_per_atom": -0.08, "band_gap_eV": 0.0, "magnetic_order": "none"}, "measured": ["Measured at an unlisted temperature: a = 4.652 Å (Girgis, Journal of the Less-Common Metals 65, 1, 1979; COD 1524415). The relaxed volume is 7.3% smaller."], "notes_on_the_results": {"notes": ["Relaxed Cr₃Ga: space group Pm-3n, 8 atoms in the primitive cell, 11.66 Å³ per atom, 8.03 g/cm³", "Neighbours: Cr has 10 Cr (2 at 2.27 and 8 at 2.78 Å) and 4 Ga at 2.54 Å. Ga has 12 Cr at 2.54 Å [icosahedron]. The shortest Ga–Ga distance is 3.93 Å.", "Formation energy: −0.080 eV per atom, from bcc Cr (space group Im-3m) and α-Ga (space group Cmce).", "Magnetism: no moments. No lower state came from starting with parallel or opposed spins.", "Band gap (PBEsol): none, so it is a metal. The density of states at the Fermi level, averaged over about 0.1 eV, is 0.66 per eV per atom."]}, "run_times": {"this_calculation": ["VASP, PBEsol single point, 9 runs (8 atoms): from 39 s (500 k-points) to 3.0 min (256 k-points, spin-polarised, light settings) on 16 vCPUs, summing to 12 min.", "VASP, PBEsol single point, 7 runs (16 atoms, 128 k-points, spin-polarised, light settings): 2.9 to 7.0 min each on 32 vCPUs (AMD EPYC), summing to 27 min.", "The learned potential PET-OMat, finite-difference Hessian to precondition DFT's relaxation (8 atoms): 9 s on 4 vCPUs (AMD EPYC).", "VASP, PBEsol relaxation (8 atoms, 256 k-points, 2 steps): 62 s on 16 vCPUs (AMD EPYC).", "VASP, PBEsol single point with band energies (8 atoms, 500 k-points, bands at 55 k-points): 66 s on 16 vCPUs (AMD EPYC).", "Together these used 18 vCPU-hours."]}}